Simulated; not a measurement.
{"formula": "Pd15Zn4Sb", "space_group": "P4/mmm", "property": "electric field gradients and quadrupole couplings", "method": {"name": "r²SCAN", "program": "our DFT code", "known_error": "In our tests on 74 crystals, 83 quadrupole couplings of various elements lay typically 10% from the measured ones, and within 25% four times in five, though small ones can be far off."}, "notes": ["The gradients are for atoms at rest. Vzz is the tensor's principal value of largest size. A coupling is the size of eQVzz/h, for the isotope's tabulated quadrupole moment Q (Stone, IAEA, INDC(NDS)-0833, 2021). A site's number counts its element's sites in the structure's order.", "Spin–orbit coupling is left out, which can move the gradients at and beside Sb. In our tests it moved some heavy elements' by next to nothing, and Bi's in Bi₂Se₃ by over half."], "caution": "Some of these results are doubtful; see the notes after them.", "values": {"sites": {"Pd1": {"Vzz_1e21_V_per_m2": -7.74, "asymmetry": 0.0, "isotope": "105Pd", "quadrupole_coupling_size_MHz": 124, "highest_NQR_line_MHz": 37.1}, "Pd2": {"Vzz_1e21_V_per_m2": 2.32, "asymmetry": 0.37, "isotope": "105Pd", "quadrupole_coupling_size_MHz": 37.1, "highest_NQR_line_MHz": 10.8}, "Pd3": {"Vzz_1e21_V_per_m2": -1.73, "asymmetry": 0.0, "isotope": "105Pd", "quadrupole_coupling_size_MHz": 27.6, "highest_NQR_line_MHz": 8.29}, "Pd4": {"Vzz_1e21_V_per_m2": null}, "Pd5": {"Vzz_1e21_V_per_m2": -5.6, "asymmetry": 0.05, "isotope": "105Pd", "quadrupole_coupling_size_MHz": 89.4, "highest_NQR_line_MHz": 26.8}, "Pd6": {"Vzz_1e21_V_per_m2": 1.22, "asymmetry": 0.92, "isotope": "105Pd", "quadrupole_coupling_size_MHz": 19.5, "highest_NQR_line_MHz": 5.23}, "Zn1": {"Vzz_1e21_V_per_m2": 0.17, "asymmetry": 0.0, "isotope": "67Zn", "quadrupole_coupling_size_MHz": 0.509, "highest_NQR_line_MHz": 0.153}, "Zn2": {"Vzz_1e21_V_per_m2": -0.06, "asymmetry": 0.0, "isotope": "67Zn", "quadrupole_coupling_size_MHz": 0.19, "highest_NQR_line_MHz": 0.057}, "Sb": {"Vzz_1e21_V_per_m2": 1.9, "asymmetry": 0.0, "Vzz_axis": "along c", "isotope": "121Sb", "quadrupole_coupling_size_MHz": 24.9, "highest_NQR_line_MHz": 7.48}}}, "structure": {"cell": {"a": 3.932, "c": 19.234}, "sites": [["Pd", "1a", 0, 0, 0], ["Pd", "2e", 0, 0.5, 0.5], ["Pd", "2g", 0, 0, 0.2052], ["Pd", "2g", 0, 0, 0.4023], ["Pd", "4i", 0, 0.5, 0.106], ["Pd", "4i", 0, 0.5, 0.3043], ["Zn", "2h", 0.5, 0.5, 0.2064], ["Zn", "2h", 0.5, 0.5, 0.4016], ["Sb", "1c", 0.5, 0.5, 0]], "relaxed_in": "r²SCAN", "starting_structure": "a calculated one from the Alexandria database"}, "ground_state": {"method": "r²SCAN", "program": "our DFT code", "energy_above_hull_meV_per_atom": 51, "magnetic_order": "none"}, "notes_on_the_results": {"notes": ["In 10²¹ V/m², Vzz comes out as +0.21 (asymmetry 0.00) at Pd4. That isn't given as a value, since it changes much with the k-points.", "By Löwdin's projections, Sb's p orbital along the axis of Vzz holds 1.04 electrons, and the two across it 1.03 each on average. These counts move charge from anions to cations, so they compare only between sites with like neighbours, and to about 0.03 electron. In our tests an imbalance of under 0.2 electron followed the gradient poorly.", "The gradient at Pd1, Pd2, Pd3, Pd5 and Pd6 is what is left of large parts that cancel. In our repeats of gradients over 0.3 × 10²¹ V/m² that passed our other checks, our DFT code's and VASP's sizes differed by over a quarter at 3 of 36 sites of Pd and 12 of 55 of Pt.", "At Pd1, Pd2, Pd3, Pd5, Pd6, Zn1 and Zn2, a coarser mesh of k-points may change the gradient by up to a quarter, or by 0.04 × 10²¹ V/m² where it is small.", "Where the asymmetry is near 1, Vzz's sign and axis say little."]}, "run_times": {"this_property": ["Our DFT code, r²SCAN single point with electric field gradients, 2 runs (20 atoms): 24 s (324 k-points) and 41 s (676 k-points) on 16 vCPUs (Intel Xeon).", "Our DFT code, r²SCAN single point (20 atoms, 864 k-points): 82 s on 16 vCPUs (Intel Xeon).", "Together these used 39 vCPU-minutes."]}}